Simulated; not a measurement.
{"series": "On fluorinated monoclinic ZrO₂(-111), with 18.0 F per nm², ZnL₂ hands one L to one Zr atom, and leaves with one of the surface's halogen atoms", "what_changes": "the ligand L", "about": "These values are gathered from the members' own records, and the series may have further members that aren't given here. A pair of members is compared in the methods that have both. The methods disagree on it if two put it in opposite orders, each by more than any stated margin, and it's otherwise too close to tell if one is within that margin. Signs are counted likewise. A percentage is null where the mean size is within the margin. Agreement between methods doesn't show that they're right.", "quantities": [{"quantity": "the barrier from the lowest earlier minimum on the surface to the saddle, in eV", "methods_and_checks": ["A model of a step in thermal atomic layer etching. Materials and reagents are varied systematically, so this pair needn't be a known or workable etch. A star marks what is bound to the surface. Each gas is the one written molecule, though some would condense or form dimers, as those of Al and Ga do strongly. Plane-wave PAW DFT on slabs in the DFT code, with no zero-point terms. A learned potential proposed the structures, r²SCAN+rVV10 converged them, and any other method is a single point on those. This sort missed our check against the temperatures at which chlorosilanes begin to exchange Cl for F on fluoride powders, which tests only an order. Over 14 cases, the path's highest point over the free reagent in r²SCAN+rVV10 put 16 of 22 like pairs (73%) in the measured order, where the mark was 75% and chance gives 50%. No other reagent or sort of surface was tested. Si(CH₃)₄, which doesn't react, lay above SiCl₄ on 5 of the 5 fluorides that have both values, where the mark was 5 of 6. No single step's measured barrier was found. RPBE has no dispersion term, so can put a state that dispersion binds, as it does a large adsorbed molecule, far too high. The methods' agreement is therefore also counted without it. A search with twice the effort and another seed led DFT to a highest saddle or a product over 0.1 eV lower in 8 of 28 repeated cases (by up to 1.19 eV), and to another sort of outcome in 3. On bare oxides alone, it found a lower one in 4 of 7. "], "members": [{"member": "CH₃", "note": "F* + Zn(CH₃)₂ → CH₃* + ZnF(CH₃). Zn goes to a terminal F of the same Zr atom. In r²SCAN+rVV10 this path's own products lie 0.9 eV above the saddle. It's on the prepared surface, which can rebuild to a lower form. Its own record lists a doubt.", "r²SCAN+rVV10": 0.71, "HSE06-D3(BJ)": 0.76, "rev-vdW-DF2": 0.85, "RPBE": 1.07, "ωB97M-V": 0.77}, {"member": "C₂H₅", "note": "F* + Zn(C₂H₅)₂ → C₂H₅* + ZnF(C₂H₅). Zn goes to a terminal F of the same Zr atom. In r²SCAN+rVV10 this path's own products lie 0.8 eV above the saddle. It's on the prepared surface, which can rebuild to a lower form. Its own record lists a doubt.", "r²SCAN+rVV10": 0.75, "HSE06-D3(BJ)": 0.8, "rev-vdW-DF2": 0.88, "RPBE": 1.24}], "agreement": {"margin": 0.03, "all methods but RPBE": {"on_each_member's_sign": {"agree": 2, "disagree": 0}, "on_each_pair's_order": {"agree": 0, "disagree": 0, "too_close_to_tell": 1}}, "all methods": {"on_each_member's_sign": {"agree": 2, "disagree": 0}, "on_each_pair's_order": {"agree": 0, "disagree": 0, "too_close_to_tell": 1}}, "HSE06-D3(BJ) against r²SCAN+rVV10": {"on_each_member's_sign": {"agree": 2, "disagree": 0}, "on_each_pair's_order": {"agree": 1, "disagree": 0}, "mean_difference": 0.05, "mean_absolute_difference_as_percent_of_the_mean_size": 6.8, "mean_absolute_difference_in_changes_between_members_as_percent_of_their_mean_size": 0.0}, "rev-vdW-DF2 against r²SCAN+rVV10": {"on_each_member's_sign": {"agree": 2, "disagree": 0}, "on_each_pair's_order": {"agree": 0, "disagree": 0, "too_close_to_tell": 1}, "mean_difference": 0.135, "mean_absolute_difference_as_percent_of_the_mean_size": 18.5, "mean_absolute_difference_in_changes_between_members_as_percent_of_their_mean_size": 25.0}, "RPBE against r²SCAN+rVV10": {"on_each_member's_sign": {"agree": 2, "disagree": 0}, "on_each_pair's_order": {"agree": 1, "disagree": 0}, "mean_difference": 0.425, "mean_absolute_difference_as_percent_of_the_mean_size": 58.2, "mean_absolute_difference_in_changes_between_members_as_percent_of_their_mean_size": 325.0}}}, {"quantity": "the largest rise on the whole way from the reactants to the products, any desorption included, in eV", "methods_and_checks": ["A model of a step in thermal atomic layer etching. Materials and reagents are varied systematically, so this pair needn't be a known or workable etch. A star marks what is bound to the surface. Each gas is the one written molecule, though some would condense or form dimers, as those of Al and Ga do strongly. Plane-wave PAW DFT on slabs in the DFT code, with no zero-point terms. A learned potential proposed the structures, r²SCAN+rVV10 converged them, and any other method is a single point on those. This sort missed our check against the temperatures at which chlorosilanes begin to exchange Cl for F on fluoride powders, which tests only an order. Over 14 cases, the path's highest point over the free reagent in r²SCAN+rVV10 put 16 of 22 like pairs (73%) in the measured order, where the mark was 75% and chance gives 50%. No other reagent or sort of surface was tested. Si(CH₃)₄, which doesn't react, lay above SiCl₄ on 5 of the 5 fluorides that have both values, where the mark was 5 of 6. No single step's measured barrier was found. RPBE has no dispersion term, so can put a state that dispersion binds, as it does a large adsorbed molecule, far too high. The methods' agreement is therefore also counted without it. A search with twice the effort and another seed led DFT to a highest saddle or a product over 0.1 eV lower in 8 of 28 repeated cases (by up to 1.19 eV), and to another sort of outcome in 3. On bare oxides alone, it found a lower one in 4 of 7. "], "members": [{"member": "CH₃", "note": "F* + Zn(CH₃)₂ → CH₃* + ZnF(CH₃). Zn goes to a terminal F of the same Zr atom. In r²SCAN+rVV10 this path's own products lie 0.9 eV above the saddle. It's on the prepared surface, which can rebuild to a lower form. In r²SCAN+rVV10 it is the leaving molecule's desorption (with any later settling of the surface), after the exchange, from the most strongly bound state that was found, into which no path was calculated. Along the path alone it's 1.65 eV. Its own record lists a doubt.", "r²SCAN+rVV10": 1.86, "HSE06-D3(BJ)": 1.87, "rev-vdW-DF2": 1.49, "RPBE": 1.39, "ωB97M-V": 1.88}, {"member": "C₂H₅", "note": "F* + Zn(C₂H₅)₂ → C₂H₅* + ZnF(C₂H₅). Zn goes to a terminal F of the same Zr atom. In r²SCAN+rVV10 this path's own products lie 0.8 eV above the saddle. It's on the prepared surface, which can rebuild to a lower form. In r²SCAN+rVV10 it is the leaving molecule's desorption (with any later settling of the surface), after the exchange, from the most strongly bound state that was found, into which no path was calculated. Along the path alone it's 1.59 eV. Its own record lists a doubt.", "r²SCAN+rVV10": 1.95, "HSE06-D3(BJ)": 2.1, "rev-vdW-DF2": 1.78, "RPBE": 1.97}], "agreement": {"margin": 0.03, "all methods but RPBE": {"on_each_member's_sign": {"agree": 2, "disagree": 0}, "on_each_pair's_order": {"agree": 1, "disagree": 0}}, "all methods": {"on_each_member's_sign": {"agree": 2, "disagree": 0}, "on_each_pair's_order": {"agree": 1, "disagree": 0}}, "HSE06-D3(BJ) against r²SCAN+rVV10": {"on_each_member's_sign": {"agree": 2, "disagree": 0}, "on_each_pair's_order": {"agree": 1, "disagree": 0}, "mean_difference": 0.08, "mean_absolute_difference_as_percent_of_the_mean_size": 4.2, "mean_absolute_difference_in_changes_between_members_as_percent_of_their_mean_size": 155.6}, "rev-vdW-DF2 against r²SCAN+rVV10": {"on_each_member's_sign": {"agree": 2, "disagree": 0}, "on_each_pair's_order": {"agree": 1, "disagree": 0}, "mean_difference": -0.27, "mean_absolute_difference_as_percent_of_the_mean_size": 14.2, "mean_absolute_difference_in_changes_between_members_as_percent_of_their_mean_size": 222.2}, "RPBE against r²SCAN+rVV10": {"on_each_member's_sign": {"agree": 2, "disagree": 0}, "on_each_pair's_order": {"agree": 1, "disagree": 0}, "mean_difference": -0.225, "mean_absolute_difference_as_percent_of_the_mean_size": 12.9, "mean_absolute_difference_in_changes_between_members_as_percent_of_their_mean_size": 544.4}}}, {"quantity": "the saddle's energy from the gas, in eV", "methods_and_checks": ["A model of a step in thermal atomic layer etching. Materials and reagents are varied systematically, so this pair needn't be a known or workable etch. A star marks what is bound to the surface. Each gas is the one written molecule, though some would condense or form dimers, as those of Al and Ga do strongly. Plane-wave PAW DFT on slabs in the DFT code, with no zero-point terms. A learned potential proposed the structures, r²SCAN+rVV10 converged them, and any other method is a single point on those. This sort missed our check against the temperatures at which chlorosilanes begin to exchange Cl for F on fluoride powders, which tests only an order. Over 14 cases, the path's highest point over the free reagent in r²SCAN+rVV10 put 16 of 22 like pairs (73%) in the measured order, where the mark was 75% and chance gives 50%. No other reagent or sort of surface was tested. Si(CH₃)₄, which doesn't react, lay above SiCl₄ on 5 of the 5 fluorides that have both values, where the mark was 5 of 6. No single step's measured barrier was found. RPBE has no dispersion term, so can put a state that dispersion binds, as it does a large adsorbed molecule, far too high. The methods' agreement is therefore also counted without it. A search with twice the effort and another seed led DFT to a highest saddle or a product over 0.1 eV lower in 8 of 28 repeated cases (by up to 1.19 eV), and to another sort of outcome in 3. On bare oxides alone, it found a lower one in 4 of 7. "], "members": [{"member": "CH₃", "note": "F* + Zn(CH₃)₂ → CH₃* + ZnF(CH₃). Zn goes to a terminal F of the same Zr atom. In r²SCAN+rVV10 this path's own products lie 0.9 eV above the saddle. It's on the prepared surface, which can rebuild to a lower form. Its own record lists a doubt.", "r²SCAN+rVV10": 0.25, "HSE06-D3(BJ)": 0.22, "rev-vdW-DF2": 0.53, "RPBE": 1.39, "ωB97M-V": 0.31}, {"member": "C₂H₅", "note": "F* + Zn(C₂H₅)₂ → C₂H₅* + ZnF(C₂H₅). Zn goes to a terminal F of the same Zr atom. In r²SCAN+rVV10 this path's own products lie 0.8 eV above the saddle. It's on the prepared surface, which can rebuild to a lower form. Its own record lists a doubt.", "r²SCAN+rVV10": 0.16, "HSE06-D3(BJ)": 0.15, "rev-vdW-DF2": 0.48, "RPBE": 1.77}], "agreement": {"margin": 0.03, "all methods but RPBE": {"on_each_member's_sign": {"agree": 2, "disagree": 0}, "on_each_pair's_order": {"agree": 1, "disagree": 0}}, "all methods": {"on_each_member's_sign": {"agree": 2, "disagree": 0}, "on_each_pair's_order": {"agree": 0, "disagree": 1}}, "HSE06-D3(BJ) against r²SCAN+rVV10": {"on_each_member's_sign": {"agree": 2, "disagree": 0}, "on_each_pair's_order": {"agree": 1, "disagree": 0}, "mean_difference": -0.02, "mean_absolute_difference_as_percent_of_the_mean_size": 9.8, "mean_absolute_difference_in_changes_between_members_as_percent_of_their_mean_size": 22.2}, "rev-vdW-DF2 against r²SCAN+rVV10": {"on_each_member's_sign": {"agree": 2, "disagree": 0}, "on_each_pair's_order": {"agree": 1, "disagree": 0}, "mean_difference": 0.3, "mean_absolute_difference_as_percent_of_the_mean_size": 146.3, "mean_absolute_difference_in_changes_between_members_as_percent_of_their_mean_size": 44.4}, "RPBE against r²SCAN+rVV10": {"on_each_member's_sign": {"agree": 2, "disagree": 0}, "on_each_pair's_order": {"agree": 0, "disagree": 1}, "mean_difference": 1.38, "mean_absolute_difference_as_percent_of_the_mean_size": 670.7, "mean_absolute_difference_in_changes_between_members_as_percent_of_their_mean_size": 522.2}}}, {"quantity": "the adsorption energy, in eV", "methods_and_checks": ["A model of a step in thermal atomic layer etching. Materials and reagents are varied systematically, so this pair needn't be a known or workable etch. A star marks what is bound to the surface. Each gas is the one written molecule, though some would condense or form dimers, as those of Al and Ga do strongly. Plane-wave PAW DFT on slabs in the DFT code, with no zero-point terms. A learned potential proposed the structures, r²SCAN+rVV10 converged them, and any other method is a single point on those. This sort missed our check against the temperatures at which chlorosilanes begin to exchange Cl for F on fluoride powders, which tests only an order. Over 14 cases, the path's highest point over the free reagent in r²SCAN+rVV10 put 16 of 22 like pairs (73%) in the measured order, where the mark was 75% and chance gives 50%. No other reagent or sort of surface was tested. Si(CH₃)₄, which doesn't react, lay above SiCl₄ on 5 of the 5 fluorides that have both values, where the mark was 5 of 6. No single step's measured barrier was found. RPBE has no dispersion term, so can put a state that dispersion binds, as it does a large adsorbed molecule, far too high. The methods' agreement is therefore also counted without it. A search with twice the effort and another seed led DFT to a highest saddle or a product over 0.1 eV lower in 8 of 28 repeated cases (by up to 1.19 eV), and to another sort of outcome in 3. On bare oxides alone, it found a lower one in 4 of 7. "], "members": [{"member": "CH₃", "note": "F* + Zn(CH₃)₂ → CH₃* + ZnF(CH₃). It's on the prepared surface, which can rebuild to a lower form. Its own record lists a doubt.", "r²SCAN+rVV10": -0.46, "HSE06-D3(BJ)": -0.53, "rev-vdW-DF2": -0.32, "RPBE": 0.32, "ωB97M-V": -0.46}, {"member": "C₂H₅", "note": "F* + Zn(C₂H₅)₂ → C₂H₅* + ZnF(C₂H₅). It's on the prepared surface, which can rebuild to a lower form. Its own record lists a doubt.", "r²SCAN+rVV10": -0.6, "HSE06-D3(BJ)": -0.65, "rev-vdW-DF2": -0.4, "RPBE": 0.53}], "agreement": {"margin": 0.03, "all methods but RPBE": {"on_each_member's_sign": {"agree": 2, "disagree": 0}, "on_each_pair's_order": {"agree": 1, "disagree": 0}}, "all methods": {"on_each_member's_sign": {"agree": 0, "disagree": 2}, "on_each_pair's_order": {"agree": 0, "disagree": 1}}, "HSE06-D3(BJ) against r²SCAN+rVV10": {"on_each_member's_sign": {"agree": 2, "disagree": 0}, "on_each_pair's_order": {"agree": 1, "disagree": 0}, "mean_difference": -0.06, "mean_absolute_difference_as_percent_of_the_mean_size": 11.3, "mean_absolute_difference_in_changes_between_members_as_percent_of_their_mean_size": 14.3}, "rev-vdW-DF2 against r²SCAN+rVV10": {"on_each_member's_sign": {"agree": 2, "disagree": 0}, "on_each_pair's_order": {"agree": 1, "disagree": 0}, "mean_difference": 0.17, "mean_absolute_difference_as_percent_of_the_mean_size": 32.1, "mean_absolute_difference_in_changes_between_members_as_percent_of_their_mean_size": 42.9}, "RPBE against r²SCAN+rVV10": {"on_each_member's_sign": {"agree": 0, "disagree": 2}, "on_each_pair's_order": {"agree": 0, "disagree": 1}, "mean_difference": 0.955, "mean_absolute_difference_as_percent_of_the_mean_size": 180.2, "mean_absolute_difference_in_changes_between_members_as_percent_of_their_mean_size": 250.0}}}, {"quantity": "the reaction energy, in eV", "methods_and_checks": ["A model of a step in thermal atomic layer etching. Materials and reagents are varied systematically, so this pair needn't be a known or workable etch. A star marks what is bound to the surface. Each gas is the one written molecule, though some would condense or form dimers, as those of Al and Ga do strongly. Plane-wave PAW DFT on slabs in the DFT code, with no zero-point terms. A learned potential proposed the structures, r²SCAN+rVV10 converged them, and any other method is a single point on those. This sort missed our check against the temperatures at which chlorosilanes begin to exchange Cl for F on fluoride powders, which tests only an order. Over 14 cases, the path's highest point over the free reagent in r²SCAN+rVV10 put 16 of 22 like pairs (73%) in the measured order, where the mark was 75% and chance gives 50%. No other reagent or sort of surface was tested. Si(CH₃)₄, which doesn't react, lay above SiCl₄ on 5 of the 5 fluorides that have both values, where the mark was 5 of 6. No single step's measured barrier was found. RPBE has no dispersion term, so can put a state that dispersion binds, as it does a large adsorbed molecule, far too high. The methods' agreement is therefore also counted without it. A search with twice the effort and another seed led DFT to a highest saddle or a product over 0.1 eV lower in 8 of 28 repeated cases (by up to 1.19 eV), and to another sort of outcome in 3. On bare oxides alone, it found a lower one in 4 of 7. "], "members": [{"member": "CH₃", "note": "F* + Zn(CH₃)₂ → CH₃* + ZnF(CH₃). It's on the prepared surface, which can rebuild to a lower form. Its own record lists a doubt.", "r²SCAN+rVV10": 1.19, "HSE06-D3(BJ)": 1.1, "rev-vdW-DF2": 1.17, "RPBE": 1.3, "ωB97M-V": 1.18}, {"member": "C₂H₅", "note": "F* + Zn(C₂H₅)₂ → C₂H₅* + ZnF(C₂H₅). It's on the prepared surface, which can rebuild to a lower form. Its own record lists a doubt.", "r²SCAN+rVV10": 1.0, "HSE06-D3(BJ)": 0.89, "rev-vdW-DF2": 0.99, "RPBE": 1.27}], "agreement": {"margin": 0.03, "all methods but RPBE": {"on_each_member's_sign": {"agree": 2, "disagree": 0}, "on_each_pair's_order": {"agree": 1, "disagree": 0}}, "all methods": {"on_each_member's_sign": {"agree": 2, "disagree": 0}, "on_each_pair's_order": {"agree": 0, "disagree": 0, "too_close_to_tell": 1}}, "HSE06-D3(BJ) against r²SCAN+rVV10": {"on_each_member's_sign": {"agree": 2, "disagree": 0}, "on_each_pair's_order": {"agree": 1, "disagree": 0}, "mean_difference": -0.1, "mean_absolute_difference_as_percent_of_the_mean_size": 9.1, "mean_absolute_difference_in_changes_between_members_as_percent_of_their_mean_size": 10.5}, "rev-vdW-DF2 against r²SCAN+rVV10": {"on_each_member's_sign": {"agree": 2, "disagree": 0}, "on_each_pair's_order": {"agree": 1, "disagree": 0}, "mean_difference": -0.015, "mean_absolute_difference_as_percent_of_the_mean_size": 1.4, "mean_absolute_difference_in_changes_between_members_as_percent_of_their_mean_size": 5.3}, "RPBE against r²SCAN+rVV10": {"on_each_member's_sign": {"agree": 2, "disagree": 0}, "on_each_pair's_order": {"agree": 0, "disagree": 0, "too_close_to_tell": 1}, "mean_difference": 0.19, "mean_absolute_difference_as_percent_of_the_mean_size": 17.4, "mean_absolute_difference_in_changes_between_members_as_percent_of_their_mean_size": 84.2}}}]}